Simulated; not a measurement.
{"formula": "AuInS", "space_group": "P2_1/c", "property": "Seebeck coefficient against doping and temperature", "of": {"carriers": "electrons"}, "method": {"name": "Boltzmann equation at a constant relaxation time, on r²SCAN's bands with spin–orbit coupling", "program": "The DFT code and BoltzTraP2 26.3.1", "known_error": "In our only tests with gaps over 1 eV in r²SCAN, on three oxides and TiCoSb, whose gaps reach 2.2 eV, it fell short of all 14 measured coefficients, typically by a third."}, "notes": ["BoltzTraP2 interpolated the bands from 566 k-points that symmetry leaves distinct, and misses further points near the edges by about 1 meV.", "Each mass is that of one parabolic band with as many electrons and the same conductivity or Seebeck coefficient. Those are of the electrons alone, and count the undoped crystal's own among them.", "The values without an axis are for grains of all orientations side by side. In so low a symmetry the axes are the conductivity's principal ones, which are found anew at each doping and temperature.", "While one sign of carrier conducts, the coefficient depends on how the relaxation time changes with energy, and not on its length. The second set of values has scattering in proportion to the density of states, which in doped crystals missed measurements by more, nearly always falling short, and sometimes had the wrong sign.", "The highest power factor is sought among the dopings of 10¹⁷ to 10²¹ per cm³ that give the coefficient the carriers' own sign, and leave the Fermi level within 0.5 eV of the gap.", "Doping only moves the Fermi level in the static crystal's bands, which is crude at 10²¹ per cm³. Phonon drag and polarons are left out, and whether the crystal can be so doped or so heated isn't calculated.", "The remaining notes are on the crystal's structure and ground state.", "The gap in r²SCAN is typically 20 to 30% too narrow, by our tests."], "caution": "Some of these results are doubtful; see the notes after them.", "structure": {"cell": {"a": 6.608, "b": 6.419, "c": 7.206, "beta": 114.58}, "sites": [["Au", "4e", 0.2342, 0.2417, 0.2561], ["In", "4e", 0.3674, 0.6139, 0.1963], ["S", "4e", 0.1397, 0.6263, 0.8017]], "relaxed_in": "r²SCAN", "starting_structure": "a calculated one from the Alexandria database"}, "values": {"net_doping_per_cm3": [1e+18, 1e+19, 1e+20, 1e+21], "seebeck_coefficient_microvolt_per_K": {"300 K": [-550, -353, -161, -44], "600 K": [-626, -428, -233, -81], "900 K": [-644, -476, -281, -110]}, "seebeck_coefficient_with_scattering_by_density_of_states_microvolt_per_K": {"300 K": [-517, -322, -146, -14], "600 K": [-595, -397, -202, -33], "900 K": [-607, -433, -236, -57]}, "seebeck_coefficient_by_axis_microvolt_per_K": {"best conducting": {"300 K": [-525, -328, -140, -55], "600 K": [-594, -396, -202, -96], "900 K": [-630, -439, -247, -126]}, "second": {"300 K": [-577, -378, -179, -48], "600 K": [-647, -448, -251, -90], "900 K": [-634, -493, -309, -122]}, "third": {"300 K": [-590, -391, -187, -24], "600 K": [-657, -459, -261, -46], "900 K": [-672, -506, -293, -66]}}, "conductivity_over_relaxation_time_1e18_per_ohm_m_s": {"300 K": [0.061, 0.61, 6.1, 58], "600 K": [0.06, 0.6, 6.0, 57], "900 K": [0.061, 0.58, 5.8, 54]}, "conductivity_over_relaxation_time_by_axis_1e18_per_ohm_m_s": {"best conducting": {"300 K": [0.1, 1.0, 9.2, 65], "600 K": [0.082, 0.81, 7.7, 64], "900 K": [0.069, 0.67, 6.4, 61]}, "second": {"300 K": [0.043, 0.44, 4.8, 63], "600 K": [0.051, 0.51, 5.2, 62], "900 K": [0.057, 0.54, 5.5, 60]}, "third": {"300 K": [0.037, 0.38, 4.3, 47], "600 K": [0.047, 0.48, 5.0, 44], "900 K": [0.055, 0.53, 5.5, 40]}}, "undoped_seebeck_coefficient_microvolt_per_K": {"600 K": -33, "900 K": -110}, "undoped_seebeck_coefficient_with_scattering_by_density_of_states_microvolt_per_K": {"600 K": 26, "900 K": -180}, "undoped_seebeck_coefficient_by_axis_microvolt_per_K": {"best conducting": {"600 K": 402, "900 K": 168}, "second": {"600 K": 59, "900 K": -110}, "third": {"600 K": -870, "900 K": -602}}, "undoped_conductivity_over_relaxation_time_1e18_per_ohm_m_s": {"600 K": 0.00021, "900 K": 0.016}, "undoped_conductivity_over_relaxation_time_by_axis_1e18_per_ohm_m_s": {"best conducting": {"600 K": 0.00028, "900 K": 0.021}, "second": {"600 K": 0.00018, "900 K": 0.015}, "third": {"600 K": 0.00017, "900 K": 0.012}}, "undoped_carriers_of_each_sign_per_cm3": {"600 K": 1800000000000000.0, "900 K": 1.6e+17}, "fermi_level_above_the_conduction_band_bottom_eV": {"300 K": [-0.1, -0.04, 0.04, 0.26], "600 K": [-0.25, -0.13, 0.0, 0.24], "900 K": [-0.42, -0.25, -0.06, 0.22]}, "conductivity_mass_in_electron_masses": {"300 K": [0.46, 0.46, 0.46, 0.48], "600 K": [0.47, 0.47, 0.47, 0.5], "900 K": [0.48, 0.48, 0.49, 0.53]}, "seebeck_mass_in_electron_masses": {"300 K": [1.6, 1.5, 1.5, 1.5], "600 K": [1.4, 1.4, 1.4, 1.4], "900 K": [1.4, 1.4, 1.4, 1.3]}, "highest_power_factor_over_relaxation_time_1e10_W_per_m_K2_s": {"300 K": 16, "600 K": 39, "900 K": 68}, "doping_at_that_power_factor_per_cm3": {"300 K": 1e+20, "600 K": 4e+20, "900 K": 6e+20}, "seebeck_coefficient_at_that_power_factor_microvolt_per_K": {"300 K": -161, "600 K": -131, "900 K": -142}, "gap_of_these_bands_eV": 1.14}, "ground_state": {"method": "r²SCAN", "program": "dft", "energy_above_hull_meV_per_atom": 42, "magnetic_order": "none"}, "notes_on_the_results": {"notes": ["The undoped crystal's own electrons and holes change the coefficient by 10 μV/K or more up to 10¹⁸ per cm³ at 900 K, and the second set's often at heavier doping and lower temperature too. Those values hang on the gap, and on giving electrons and holes the same relaxation time. r²SCAN usually makes a gap too narrow. HSE06 gives these bands a gap of 1.37 eV.", "The bands have a gap of 1.14 eV, against a gap of 1.13 eV without spin–orbit coupling.", "Within 0.3 eV of their bottom, the conduction bands have minima at the zone-boundary point k = (0.5, 0, 0) (one valley), at a point near k = (0.5, 0.3, 0) (2 valleys, 0.17 eV higher) and at Γ (one valley, 0.19 eV higher). Here k is in the reciprocal axes of the conventional cell. Valleys with a barrier of under 15 meV between them count as one.", "The undoped values hang on the gap, and the coefficient above all on the assumption that electrons and holes have the same relaxation time. At 600 K the two sets disagree even in its sign, so the bands alone don't settle it. At 600 K they hold only for a perfect crystal, since a real one's defects can outnumber so few carriers. At 600 K the coefficient can be tens of μV/K off, since the sums count no state over 18 kT from the Fermi level. At 300 K the gap is too wide for the sums to give them."]}, "run_times": {"this_property": ["r²SCAN+SOC single point with band energies, 5 runs (12 atoms, 36 k-points): from 23 s (bands at 48 k-points) to 2.2 min (bands at 235 k-points) on 16 vCPUs (Intel Xeon), summing to 4.8 min.", "BoltzTraP2, band interpolation and Boltzmann transport (12 atoms, 12 bands, 566 irreducible k-points): 17 s on 4 vCPUs (Intel Xeon).", "BoltzTraP2, band interpolation and search for valleys (12 atoms, 12 bands, 566 irreducible k-points): 15 s on 4 vCPUs (Intel Xeon).", "Together these used 80 vCPU-minutes."]}}